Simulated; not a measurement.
{"formula": "YCu2Zn5", "space_group": "Immm", "property": "orbital make-up of the electronic states", "method": {"name": "r²SCAN, with Löwdin's projections of the states", "program": "our DFT code", "known_error": "In our tests on 61 crystals, our DFT code and VASP agreed within 0.05 eV on a centre and 1 point on a share nine times in ten, but another choice of orbitals often changes a share by 10 to 60% of itself, and typically moves a centre by 0.1 eV, or by 0.3 for an early metal's d and 0.7 for a metal's p."}, "notes": ["Our DFT code projects the states on free atoms' orbitals, made orthogonal by Löwdin's method, and our own script averages over energy, so counts and shares are approximate.", "A shell's centre is the mean energy of the middle 80% of its filled states, over all its element's atoms, and its marks are the means around their 10% and 90% points. Its count includes its share of the bonds, so a formally empty shell has one too.", "In our tests against measurement (in arXiv:1505.05245 and arXiv:2007.11150), r²SCAN put the d states of Zn and Cd 1.6 to 3.2 eV too high.", "Energies are from the Fermi level, and states are counted down to −12 eV, or −17 for Y 4d and Zn 3d. A shell may have gaps between its marks, so its centre is a mean and needn't be a level. Weight in a distant band can pull a mark far out, and the centre too.", "Densities of states are of both spins, and are converged to about 5%, except beside narrow peaks and in dips. Those at the Fermi level are averaged over about 0.1 eV, so beside a steep edge they take in its tail.", "The d shell of Y is wide enough to take in part of the neighbours' states, so its weight in the filled states and at the Fermi level can be too high."], "caution": "Some of these results are doubtful; see the notes after them.", "values": {"filled_shells": {"Y 4d": {"electrons_per_atom": 2.6, "centre_eV": -2.06, "lower_mark_eV": -5.9, "upper_mark_eV": -0.3}, "Cu 3d": {"electrons_per_atom": 9.8, "centre_eV": -3.39, "lower_mark_eV": -4.2, "upper_mark_eV": -2.7}, "Zn 3d": {"electrons_per_atom": 10.0, "centre_eV": -7.46, "lower_mark_eV": -8.0, "upper_mark_eV": -7.0}}, "states_at_the_fermi_level_per_eV_per_atom": 0.39, "mean_states_per_eV_per_atom_in_ranges_from_the_fermi_level": {"−1.5 to 0 eV": 0.39, "−0.3 to 0 eV": 0.39, "0 to 0.3 eV": 0.39, "0 to 1.5 eV": 0.32}, "shares_at_the_fermi_level_percent": {"Y 4d": 31, "Cu 3d": 5, "Zn 3d": 1, "the rest": 63}, "states_at_the_fermi_level_per_eV_per_atom_of_its_element": {"Y 4d": 0.95, "Cu 3d": 0.085, "Zn 3d": 0.008}}, "structure": {"cell": {"a": 3.759, "b": 7.131, "c": 9.452}, "sites": [["Y", "2a", 0, 0, 0], ["Cu", "4j", 0.5, 0, 0.2446], ["Zn", "2d", 0.5, 0, 0.5], ["Zn", "8l", 0, 0.1885, 0.3543]], "relaxed_in": "r²SCAN", "starting_structure": "a calculated one from the Alexandria database"}, "ground_state": {"method": "r²SCAN", "program": "our DFT code", "energy_above_hull_meV_per_atom": 80, "magnetic_order": "none"}, "notes_on_the_results": {"notes": ["Within 1.5 eV of the Fermi level the density of states, per eV and atom and averaged over about 0.1 eV, is highest (0.43) at −0.75 eV. Within 1.5 eV of the Fermi level it is lowest (0.28) at +0.60 eV.", "The rest of the states lies in shells that aren't named, such as most elements' outer s, or in no orbital, as between the atoms. At the Fermi level it is so large that the named shells are a poor description. Most metals' empty p shells aren't projected on, so their neighbours' counts and shares take in part of that weight."]}, "run_times": {"this_property": ["Our DFT code, r²SCAN single point with density of states (8 atoms, 11×11×11 k-mesh, 20×20×20 k-mesh for the density of states): 52 s on 16 vCPUs (AMD EPYC)."]}}